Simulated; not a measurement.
{"formula": "Fe3NiPt4", "space_group": "Pmma", "property": "relaxed structure and formation energy", "method": {"name": "r²SCAN", "program": "our DFT code", "known_error": "On magnetic metals in our tests, it missed measured formation enthalpies by 0.08 eV per atom and volumes by 2% on average. Its competing phases and elements may have used any of our builds. Put on one zero, their energies agreed within 0.13 meV per atom in nine of ten, but about one magnetic run in fifty ended in another state."}, "notes": ["A learned potential took the relaxation's first steps, and DFT finished it. No distortion of lower symmetry was looked for, except any that an order of spins or orbitals brings, so the crystal may be unstable against one.", "The values with spin–orbit coupling rest on a further run, with no atom moved and the spins started along c. All the others leave it out. In our tests on six compounds, our DFT code and VASP differed by 0.01 eV per atom on average in the coupling's effect on the formation energy.", "The hull is built from a list of measured and predicted phases of these elements, in the same method. Most of those were relaxed by a learned potential and then loosely by DFT, which in a few left the potential's cell as it was.", "In our tests the cohesive energies of 22 transition metals missed by 0.4 eV per atom on average, and a compound carries its elements' errors in proportion.", "The states at the Fermi level are averaged over about 0.1 eV.", "A label such as Fe1 counts that element's sites, in the structure's order.", "The formation energy is relative to ferromagnetic bcc Fe, ferromagnetic fcc Ni and fcc Pt.", "Our list of phases has no other structure of this formula, so none was compared.", "r²SCAN puts the magnetic metals Cr, Fe and Co too low in energy beside many of their compounds, so one that has been made can seem unstable, most of all where that element is among its competing phases. In our tests, the formation energies of CoSb, Co₂P, Zr₂Co, HfCo₂, FeGe, FeSi and Cr₃Si lay about 0.1 to 0.2 eV per atom above measured ones, but those of Pt's alloys with Cr or Fe (CrPt₃, FePt, FePt₃ and Fe₃Pt) lay about as far below.", "r²SCAN can give a metal moments that are too large, or that the real one lacks, and can choose the wrong order."], "values": {"formation_energy_eV_per_atom": -0.298, "energy_above_hull_meV_per_atom": 25, "cohesive_energy_eV_per_atom": 5.47, "band_gap_eV": 0.0, "states_at_fermi_level_per_eV_per_atom": 0.46, "unenhanced_sommerfeld_coefficient_mJ_per_K2_per_mol_of_atoms": 1.09, "density_g_per_cm3": 15.24, "volume_Å3_per_atom": 13.71, "magnetic_order": "ferromagnetic", "kind_of_order_is_decided_in_this_method": true, "net_moment_μB_per_formula_unit": 12.05, "formation_energy_with_spin_orbit_eV_per_atom": -0.285, "band_gap_with_spin_orbit_eV": 0.0, "states_at_fermi_level_with_spin_orbit_per_eV_per_atom": 0.51, "dimensions_of_bonding": 3, "is_polar": false, "nearest_neighbours_Å": {"Fe–Pt": 2.6, "Ni–Pt": 2.64}, "neighbours": {"Fe1": "8 Pt (4 at 2.66 and 4 at 2.68 Å), 2 Fe at 2.70 Å and 2 Ni at 2.74 Å [cuboctahedron]", "Fe2": "8 Pt (2 at 2.64, 4 at 2.67 and 2 at 2.74 Å) and 4 Fe (2 at 2.70 and 2 at 2.74 Å) [anticuboctahedron]", "Fe3": "8 Pt (2 at 2.60, 4 at 2.67 and 2 at 2.74 Å), 2 Ni at 2.68 Å and 2 Fe at 2.74 Å [anticuboctahedron]", "Ni": "8 Pt (4 at 2.64 and 4 at 2.68 Å) and 4 Fe (2 at 2.68 and 2 at 2.74 Å) [cuboctahedron]", "Pt1": "6 Fe (4 at 2.67 and 2 at 2.68 Å), 2 Ni at 2.68 Å and 4 Pt (2 at 2.73, 1 at 2.74 and 1 at 2.75 Å) [cuboctahedron]", "Pt2": "6 Fe at 2.60 to 2.74 Å, 2 Ni at 2.64 Å and 4 Pt (1 at 2.70, 2 at 2.73 and 1 at 2.78 Å) [anticuboctahedron]"}, "lowest_mixture_of_other_formulas": [{"formula": "FePt", "space_group": "P4/mmm", "share_of_atoms": 0.5, "formation_energy_eV_per_atom": -0.341, "structure_is_from": "the Materials Project"}, {"formula": "FeNiPt2", "space_group": "P4/mmm", "share_of_atoms": 0.5, "formation_energy_eV_per_atom": -0.305, "structure_is_from": "the Materials Project"}], "energy_above_that_mixture_meV_per_atom": 25}, "structure": {"cell": {"a": 8.7, "b": 5.483, "c": 4.6}, "sites": [["Fe", "2a", 0, 0, 0], ["Fe", "2e", 0.25, 0, 0.346], ["Fe", "2f", 0.25, 0.5, 0.3414], ["Ni", "2b", 0, 0.5, 0], ["Pt", "4h", 0, 0.2503, 0.5], ["Pt", "4k", 0.25, 0.2536, 0.8588]], "relaxed_in": "r²SCAN", "before_relaxation": {"source": "a calculated one from the Alexandria database", "space_group": "Pmma", "cell": {"a": 8.754, "b": 5.468, "c": 4.65}, "sites": [["Fe", "2a", 0, 0, 0], ["Fe", "2e", 0.25, 0, 0.3385], ["Fe", "2f", 0.25, 0.5, 0.3365], ["Ni", "2b", 0, 0.5, 0], ["Pt", "4h", 0, 0.2499, 0.5], ["Pt", "4k", 0.25, 0.2528, 0.8529]]}}, "run_times": {"relaxation_and_ground_state": ["The learned potential PET-OMat, first guess at the structure, which DFT may not use (16 atoms): 8 s on 4 vCPUs (AMD EPYC).", "Our DFT code, r²SCAN single point, 2 runs (16 atoms): 23 s (48 k-points, spin-polarised) and 23 s (224 k-points, light settings) on 4 vCPUs (AMD EPYC).", "Our DFT code, r²SCAN single point, 29 runs (spin-polarised): from 13 s (16 atoms, 224 k-points, light settings) to 2.0 min (32 atoms, 128 k-points, light settings) on 16 vCPUs, summing to 23 min.", "Our DFT code, r²SCAN relaxation, 4 runs (spin-polarised): from 31 s (16 atoms, 180 k-points, 6 steps) to 2.9 min (32 atoms, 90 k-points, 5 steps) on 16 vCPUs, summing to 5.6 min.", "Our DFT code, r²SCAN single point with band energies (16 atoms, 432 k-points, bands at 205 k-points, spin-polarised): 57 s on 16 vCPUs (AMD EPYC).", "Our DFT code, r²SCAN single point with density of states (16 atoms, 108 k-points, 864-point k-mesh for the density of states, spin-polarised): 28 s on 16 vCPUs (AMD EPYC).", "Our DFT code, r²SCAN+SOC single point with density of states (16 atoms, 108 k-points, 864-point k-mesh for the density of states): 93 s on 16 vCPUs (AMD EPYC).", "Together these used 8.4 vCPU-hours."]}}